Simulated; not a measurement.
{"formula": "LaNi2GaAs", "space_group": "P4/nmm", "property": "electric field gradients and quadrupole couplings", "method": {"name": "r²SCAN", "program": "our DFT code", "known_error": "In our tests on 74 crystals, 83 quadrupole couplings of various elements lay typically 10% from the measured ones, and within 25% four times in five, though small ones can be far off."}, "notes": ["The gradients are for atoms at rest. Vzz is the tensor's principal value of largest size. A coupling is the size of eQVzz/h, for the isotope's tabulated quadrupole moment Q (Stone, IAEA, INDC(NDS)-0833, 2021). A site's number counts its element's sites in the structure's order."], "caution": "Some of these results are doubtful; see the notes after them.", "structure": {"origin_choice": 2, "cell": {"a": 4.167, "c": 9.786}, "sites": [["La", "2c", 0.25, 0.25, 0.2428], ["Ni", "2a", 0.75, 0.25, 0], ["Ni", "2c", 0.25, 0.25, 0.6307], ["Ga", "2b", 0.75, 0.25, 0.5], ["As", "2c", 0.25, 0.25, 0.8717]], "relaxed_in": "r²SCAN", "starting_structure": "a calculated one from the Open Quantum Materials Database"}, "values": {"sites": {"La": {"Vzz_1e21_V_per_m2": 3.94, "asymmetry": 0.0, "isotope": "139La", "quadrupole_coupling_size_MHz": 19.6, "highest_NQR_line_MHz": 4.21}, "Ni1": {"Vzz_1e21_V_per_m2": 1.57, "asymmetry": 0.0, "isotope": "61Ni", "quadrupole_coupling_size_MHz": 6.16, "highest_NQR_line_MHz": 3.08}, "Ni2": {"Vzz_1e21_V_per_m2": 0.17, "asymmetry": 0.0, "isotope": "61Ni", "quadrupole_coupling_size_MHz": 0.661, "highest_NQR_line_MHz": 0.33}, "Ga": {"Vzz_1e21_V_per_m2": -2.64, "asymmetry": 0.0, "isotope": "69Ga", "quadrupole_coupling_size_MHz": 10.9, "highest_NQR_line_MHz": 5.46}, "As": {"Vzz_1e21_V_per_m2": 3.23, "asymmetry": 0.0, "Vzz_axis": "along c (towards a neighbouring Ni)", "isotope": "75As", "quadrupole_coupling_size_MHz": 24.3, "highest_NQR_line_MHz": 12.1}}}, "ground_state": {"method": "r²SCAN", "program": "our DFT code", "energy_above_hull_meV_per_atom": 119, "magnetic_order": "none"}, "notes_on_the_results": {"notes": ["By Löwdin's projections, As's p orbital along the axis of Vzz holds 1.26 electrons, and the two across it 1.30 each on average. These counts move charge from anions to cations, so they compare only between sites with like neighbours, and to about 0.03 electron. In our tests an imbalance of under 0.2 electron followed the gradient poorly.", "The gradient at Ni1 and Ni2 is less sure than the known error says. In our repeats of gradients over 0.3 × 10²¹ V/m² that passed our other checks, our DFT code's and VASP's sizes differed by over a quarter at 17 of 48 sites of Ni and 12 of 44 of Ir, against 4% of all others.", "At La, Ni1, Ni2 and Ga, a coarser mesh of k-points may change the gradient by up to a quarter, or by 0.04 × 10²¹ V/m² where it is small."]}, "run_times": {"this_property": ["Our DFT code, r²SCAN single point with electric field gradients, 2 runs (10 atoms): 16 s (1,152 k-points) and 22 s (2,352 k-points) on 16 vCPUs (AMD EPYC).", "Our DFT code, r²SCAN single point (10 atoms, 576 k-points): 35 s on 4 vCPUs (AMD EPYC).", "Together these used 12 vCPU-minutes."]}}